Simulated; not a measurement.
{"formula": "Fr2K3H5", "space_group": "C2/m", "property": "electric field gradients and quadrupole couplings", "method": {"name": "r²SCAN+rVV10", "program": "dft", "known_error": "In our tests on 74 crystals, 83 quadrupole couplings of various elements lay typically 10% from the measured ones, and within 25% four times in five, though small ones can be far off."}, "notes": ["The gradients are for atoms at rest. Vzz is the tensor's principal value of largest size. A coupling is the size of eQVzz/h, for the isotope's tabulated quadrupole moment Q (Stone, IAEA, INDC(NDS)-0833, 2021). A site's number counts its element's sites in the structure's order.", "We haven't compared a gradient at Fr with measurement, so the known error doesn't cover it.", "Our tests had no ²H.", "The values leave out spin–orbit coupling.", "The remaining notes are on the crystal's structure and ground state.", "Nearly all the compounds of Fr from which the hull is built are copies of like elements' compounds, so a missing competing phase is likelier than usual.", "The gap in r²SCAN+rVV10 is typically 20 to 30% too narrow, by our tests."], "caution": "Some of these results are doubtful; see the notes after them.", "values": {"sites": {"Fr": {"Vzz_1e21_V_per_m2": -5.14, "asymmetry": 0.51}, "K1": {"Vzz_1e21_V_per_m2": -0.7, "asymmetry": 0.74, "Vzz_axis": "along b", "isotope": "39K", "quadrupole_coupling_size_MHz": 1.02, "highest_NQR_line_MHz": 0.556}, "K2": {"Vzz_1e21_V_per_m2": 1.43, "asymmetry": 0.02, "Vzz_axis": "along b", "isotope": "39K", "quadrupole_coupling_size_MHz": 2.09, "highest_NQR_line_MHz": 1.04}, "H1": {"Vzz_1e21_V_per_m2": 0.108, "asymmetry": 0.19, "isotope": "2H", "quadrupole_coupling_size_MHz": 0.0074, "highest_NQR_line_MHz": 0.0059}, "H2": {"Vzz_1e21_V_per_m2": 0.024, "asymmetry": 0.99, "isotope": "2H", "quadrupole_coupling_size_MHz": 0.0017, "highest_NQR_line_MHz": 0.0017}, "H3": {"Vzz_1e21_V_per_m2": 0.034, "asymmetry": 0.05, "isotope": "2H", "quadrupole_coupling_size_MHz": 0.0023, "highest_NQR_line_MHz": 0.0018}}}, "structure": {"cell": {"a": 14.664, "b": 4.25, "c": 10.506, "beta": 125.49}, "sites": [["Fr", "4i", 0.1743, 0, 0.7679], ["K", "2a", 0, 0, 0], ["K", "4i", 0.3868, 0, 0.6227], ["H", "2d", 0, 0.5, 0.5], ["H", "4i", 0.1925, 0, 0.3161], ["H", "4i", 0.4159, 0, 0.0878]], "relaxed_in": "r²SCAN+rVV10", "starting_structure": "a guess, made by putting other elements into another crystal's structure, with its cell estimated from like compounds, by learned potentials and a fit to DFT's volumes"}, "ground_state": {"method": "r²SCAN+rVV10", "program": "dft", "energy_above_hull_meV_per_atom": 16, "magnetic_order": "none"}, "notes_on_the_results": {"notes": ["Where the asymmetry is near 1, Vzz's sign and axis say little."]}, "run_times": {"this_property": ["r²SCAN+rVV10 single point with electric field gradients (10 atoms, 144 k-points): 10 s on 16 vCPUs (Intel Xeon)."]}}